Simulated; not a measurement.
{"what": "Modifying a surface, as before an etch: H replaced by I, on Ge(100)-(2×1), with one H on each dimer atom", "coverage": "6 exchanges in the cell, which is 4.7 per nm², or 3/4 for each (1×1) cell of the unreconstructed face", "series": "The coverage changes, through 1, 2, 4, 6 and 8 in the cell.", "method": "Plane-wave PAW DFT in our DFT code, with a smooth cutoff centred on 570 eV, a Γ-centred 3×3 mesh, a dipole correction, and Gaussian smearing of 0.02 eV, extrapolated to zero. Slabs and gases were relaxed in r²SCAN+rVV10. RPBE, rev-vdW-DF2 and HSE06 are single points on the r²SCAN+rVV10 structures and lattice, and of those only rev-vdW-DF2 has dispersion. The cell keeps the untreated lattice, so a modified layer can be strained. Energies have no zero-point, thermal or spin–orbit terms, and none is a barrier. Each slab's energy had a search for lower electronic states, spin-polarised ones included (a lighter one in HSE06). Each gas is the lowest of a few shapes, in each functional's own lowest spin, which needn't be the measured ground state.", "starting_surface": "Ge₅₆H₂₄, over 128.0 Å². The slab was cut from the bulk crystal, with 7 atomic layers and an H-capped back. The lowest 2 layers and their H are held.", "search": "Basin hopping with short anneals, on the learned potentials PET-MAD-XS and PET-MAD-S (1.6), which have no spin, tried 6,970 structures, with the added atoms on the surface, in its bonds and beneath it. The lowest structures on like materials and with other added elements were also tried here, first on a learned potential. The surface's own atoms could move, but none was added or lost beyond the exchange, which fixes only the net composition. A structure didn't count if a molecule had come off (but for a hydride that hydrogen bonds hold), if two like added atoms had bonded, if one lay among the held atoms, or if it stood over 6 Å above the starting top. DFT calculated 16 of them and relaxed 11, with PET-MAD-S choosing the optimiser's steps. The lowest in this cell needn't be the real surface's form, nor one that it can reach.", "known_errors": "This kind's check against measurements passed for structures, and missed for energies and levels. In r²SCAN+rVV10, 25 bond lengths of adatoms on metals, Si and Ge were off by a mean 1.3% (0.03 Å), and the commonest site was right in all 30 layers, though for I on Ni(100) the lowest structure was a rebuilt one, and not the measured overlayer. It overbound H, O, Cl and I on metals by a mean 12% of the bond to the free atom (0.41 eV in 14 cases, against a mark of 8%), and by 28% in the four with a halogen. On those 14, rev-vdW-DF2 erred by 12% and RPBE by 5%. They take the lowest calculated coverage, which can be below the measured one. In r²SCAN+rVV10, eight changes of a work function, ionisation energy or electron affinity were off by a mean 38% (0.51 eV, against a mark of 25%), and 11 of 12 measured signs were right. The largest error was 87% (2.6 eV), for O on diamond, where the search found a rebuilt layer that the real surface needn't have. No binding energy was checked on a semiconductor. Against nine measured enthalpies of reactions among main-group gases, the bare electronic energies were off by a mean 2% (0.16 eV) in r²SCAN+rVV10, 8% in RPBE, 5% in rev-vdW-DF2 and 2% in HSE06. Against four of tungsten's fluorides, which also lack spin–orbit coupling, r²SCAN+rVV10 overbound by a mean 7% (0.9 eV). Removal energies haven't been checked against measurements, and aren't etch rates. They can jump by several eV between coverages, with how well the hole heals. Of about 1,600 whose remaining atoms another calculation also reached, a fifth were over 10% lower with the rest in its lowest known form. RPBE's removal energies can be far below the others'. In one test each on Si, TiN and HfO₂, relaxing the slabs in RPBE at its own volume raised them by 1, 5 and 19% (up to 0.65 eV), which closed under a fifth of that difference. A second search, twice as hard and from another seed, ended over 0.05 eV a cell above or below the first in 3 of 78 plain overlayers, and in 33 of 76 rebuilt layers. Those 33 differed by a median 3% of the mean reaction energy (0.04 eV), and four by over 10%. On the same structures and one k-point, VASP differed from our DFT code by a mean 0.7% in both 173 reaction energies (0.01 eV) and 100 removal energies (0.03 eV).", "lowest_structure_in_r²SCAN+rVV10": "The added atoms lie on the surface, and break none of its back bonds.", "reaction_energies_eV (negative is downhill)": [{"reaction": "H(surface) + HI(g) → I(surface) + H₂(g)", "mean_from_the_starting_surface": {"r²SCAN+rVV10": -0.96, "RPBE": -0.66, "rev-vdW-DF2": -0.97, "HSE06": -0.7}, "methods_on_its_sign": "they agree", "mean_from_4_to_6_in_the_cell": {"r²SCAN+rVV10": -0.85, "RPBE": -0.45, "rev-vdW-DF2": -0.86, "HSE06": -0.55}}, {"reaction": "H(surface) + 1/2 I₂(g) → I(surface) + 1/2 H₂(g)", "mean_from_the_starting_surface": {"r²SCAN+rVV10": -1.01, "RPBE": -0.69, "rev-vdW-DF2": -0.98, "HSE06": -0.78}, "methods_on_its_sign": "they agree"}], "taking_off_an_atom": {"about": "The energy to take one atom of the surface into the gas, alone or with ligands from within 5 Å. PET-MAD-S ranked up to 12 unlike atoms that have enough within that reach, mostly with only their own and the nearest others, and DFT relaxed what the easiest of those left behind. That had no further search, so each value is an upper bound on its reaction's energy in this cell. A lone atom was taken from a modified site. Bonds and moves are net changes, since a like atom can drop into the hole. Only these products were tried.", "from_this_surface": [{"leaves_as": "GeI(g)", "its_unpaired_electrons_in_r²SCAN+rVV10": 1, "energy_eV": {"r²SCAN+rVV10": 4.83, "RPBE": 3.14, "rev-vdW-DF2": 4.04, "HSE06": 4.46}, "methods_on_the_sign": "they agree", "bonds_cut": {"Ge–Ge": 3}, "its_ligands": "It had 1 of its 1 ligand already.", "atoms_tried": 8, "largest_move_of_the_rest_Å": 1.02}, {"leaves_as": "GeI₂(g)", "its_unpaired_electrons_in_r²SCAN+rVV10": 0, "energy_eV": {"r²SCAN+rVV10": 4.17, "RPBE": 1.91, "rev-vdW-DF2": 3.11, "HSE06": 3.51}, "methods_on_the_sign": "they agree", "bonds_cut": {"Ge–Ge": 3, "Ge–I": 1}, "its_ligands": "It had 1 of its 2 ligands, and took 1 from other atoms.", "atoms_tried": 6, "largest_move_of_the_rest_Å": 0.56}, {"leaves_as": "GeI₄(g)", "its_unpaired_electrons_in_r²SCAN+rVV10": 0, "energy_eV": {"r²SCAN+rVV10": 5.44, "RPBE": 2.86, "rev-vdW-DF2": 4.41, "HSE06": 4.48}, "methods_on_the_sign": "they agree", "bonds_cut": {"Ge–Ge": 3, "Ge–I": 3}, "its_ligands": "It had 1 of its 4 ligands, and took 3 from other atoms.", "atoms_tried": 2, "largest_move_of_the_rest_Å": 0.66}], "from_the_starting_surface": [{"leaves_as": "GeH(g)", "its_unpaired_electrons_in_r²SCAN+rVV10": 1, "energy_eV": {"r²SCAN+rVV10": 5.78, "RPBE": 4.53, "rev-vdW-DF2": 5.07, "HSE06": 5.62}, "methods_on_the_sign": "they agree", "bonds_cut": {"Ge–Ge": 3}, "its_ligands": "It had 1 of its 1 ligand already.", "atoms_tried": 3, "largest_move_of_the_rest_Å": 1.47, "with_the_rest_in_its_lowest_known_form": {"about": "Another calculation reached a lower structure of the remaining atoms, by taking GeCl off the surface with H replaced by Cl (1 in the cell). Getting there from this one may take several hops, which weren't calculated.", "energy_eV": {"r²SCAN+rVV10": 5.58, "RPBE": 4.3, "rev-vdW-DF2": 4.84, "HSE06": 5.41}}}]}, "the_modified_layer": {"about": "All in r²SCAN+rVV10, as means over each group. For the surface's own atoms, two numbers are the values before and after the modification. Bonds are judged by distance. A back bond joins two of the starting surface's atoms, other than H and terminal groups, and counts as broken once it's 25% longer or another atom has gone into it. ICOHP (more negative for a stronger covalent bond, and not a bond energy) and the bond order ICOBI come from our DFT code's own, still provisional projection, and compare only between bonds of the same elements. Bader's charges are left out where their basins are in doubt. Löwdin's depend on the projection, and show only trends.", "added_atoms": [{"atoms": "6 I, bonded to 1 Ge", "height_over_those_Å": 2.37, "Bader_charge_e": -0.3, "Löwdin_charge_e": -0.06, "I–Ge": {"length_Å": 2.527, "ICOHP_eV": -5.17, "ICOBI": 0.96}}], "lowest_and_highest_added_atom_over_the_starting_top_Å": [0.79, 0.99], "mean_distance_to_the_nearest_like_added_atom_Å": {"I": 4.24}, "the_surface's_atoms": [{"atoms": "6 Ge, bonded to 1 I of the added atoms", "rise_Å": -0.02, "Bader_charge_e": [0.31, 0.27], "change_of_Löwdin_charge_e": 0.03, "back_bonds_an_atom": {"before": 3.0, "kept": 3.0}, "kept_back_bonds": {"to": "Ge", "length_Å": [2.463, 2.475], "ICOHP_eV": [-5.08, -4.94], "ICOBI": [0.9, 0.845]}}], "broken_back_bonds_in_the_cell": 0}, "levels_eV": {"about": "The edges are the highest filled and lowest empty levels on the mesh, from the vacuum over the top face. The whole slab's are often states of its untreated back, so the upper half's take only levels with a third or more of their weight above about the starting slab's middle, and can jump by 1 eV or more as a level crosses that share. They are a thin slab's, which may be surface states, and aren't the bulk's ionisation energy or electron affinity.", "edges": {"r²SCAN+rVV10": {"before": {"whole_slab": [-4.92, -3.54], "upper_half": [-4.92, -3.54]}, "after": {"whole_slab": [-5.65, -4.35], "upper_half": [-5.65, -4.35]}}, "HSE06": {"before": {"whole_slab": [-5.09, -3.35], "upper_half": [-5.09, -3.35]}, "after": {"whole_slab": [-5.88, -4.16], "upper_half": [-5.88, -4.16]}}}, "rise_of_the_vacuum_level_over_the_held_atoms'_potential": {"r²SCAN+rVV10": 0.81, "RPBE": 0.73, "rev-vdW-DF2": 0.72, "HSE06": 0.86}}, "other_structures": {"others_that_r²SCAN+rVV10_relaxed_to_within_0.01_to_0.2_eV_a_cell": 4}, "structure": {"about": "Relaxed in r²SCAN+rVV10, in Cartesian Å, and without its 55 deepest atoms.", "cell": [[11.313, 0.0, 0.0], [0.0, 11.313, 0.0], [0.0, 0.0, 30.0]], "added": ["I 2.86 2.76 13.69", "I 8.46 2.90 13.69", "I 11.16 10.99 13.67", "I 0.15 5.98 13.67", "I 5.56 6.10 13.50", "I 5.76 10.87 13.50"], "others": ["H 2.72 8.61 12.70", "H 8.60 8.37 12.70", "Ge 7.93 3.40 11.28", "Ge 3.39 2.26 11.28", "Ge 2.34 8.97 11.26", "Ge 8.97 8.00 11.26", "Ge 0.55 10.71 11.25", "Ge 10.76 6.26 11.25", "Ge 5.16 0.46 11.21", "Ge 6.16 5.20 11.21", "Ge 1.48 1.33 10.05", "Ge 9.83 4.33 10.05", "Ge 7.02 1.49 10.01", "Ge 4.29 4.17 10.01", "Ge 1.34 7.16 9.98", "Ge 9.97 9.81 9.98", "Ge 4.15 9.94 9.95", "Ge 7.16 7.03 9.95", "Ge 0.00 2.83 8.74"]}, "run_times": ["r²SCAN+rVV10 relaxation of the starting surface in our DFT code, with other functionals' single points (80 atoms): 1,788 s on 16 vCPUs (Intel Xeon).", "r²SCAN+rVV10 relaxations of a gas in our DFT code, with other functionals' single points, 7 runs (2 to 5 atoms): 29 to 588 s each on 8 vCPUs (AMD EPYC).", "relaxations with the treatment undone, on the learned potential PET-MAD-S (1.6): 49 s on 16 vCPUs (Intel Xeon 6975P-C).", "r²SCAN+rVV10 relaxations of the surfaces that products leave behind, in our DFT code, with other functionals' single points, 2 runs (75 to 78 atoms): 8,204 to 18,404 s each on 16 vCPUs (Intel Xeon).", "HSE06 single points in our DFT code, from r²SCAN+rVV10's states, 2 runs (80 atoms): 100 to 172 s each on one H100.", "a look for atoms to remove, on the learned potential PET-MAD-S (1.6), 2 runs: 40 to 51 s each on 16 vCPUs (AMD EPYC 9755, Intel Xeon).", "basin hopping on the learned potentials PET-MAD-XS and PET-MAD-S (1.6), 2 runs (80 atoms): 905 to 1,571 s each on 16 vCPUs (AMD EPYC).", "r²SCAN+rVV10 relaxations of a coverage's candidates in our DFT code, with other functionals' single points (80 atoms): 4,162 s on 16 vCPUs (Intel Xeon).", "relaxations with a learned potential, and not DFT, 2 runs (80 atoms): 1 s each on one shared H100."]}